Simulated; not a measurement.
{"formula": "MgAgP", "space_group": "P6_3/mmc", "property": "electric field gradients and quadrupole couplings", "method": {"name": "r²SCAN", "program": "dft", "known_error": "In our tests on 74 crystals, 83 quadrupole couplings of various elements lay typically 10% from the measured ones, and within 25% four times in five, though small ones can be far off."}, "notes": ["The gradients are for atoms at rest. Vzz is the tensor's principal value of largest size. A coupling is the size of eQVzz/h, for the isotope's tabulated quadrupole moment Q (Stone, IAEA, INDC(NDS)-0833, 2021)."], "caution": "Some of these results are doubtful; see the notes after them.", "structure": {"cell": {"a": 4.246, "c": 6.95}, "sites": [["Mg", "2a", 0, 0, 0], ["Ag", "2c", "1/3", "2/3", 0.25], ["P", "2d", "1/3", "2/3", 0.75]], "relaxed_in": "r²SCAN", "starting_structure": "a guess, made by putting other elements into another crystal's structure, and relaxing or resizing it with learned potentials"}, "values": {"sites": {"Mg": {"Vzz_1e21_V_per_m2": 0.24, "asymmetry": 0.0, "Vzz_axis": "along c", "isotope": "25Mg", "quadrupole_coupling_size_MHz": 1.14, "highest_NQR_line_MHz": 0.343}, "Ag": {"Vzz_1e21_V_per_m2": 15.5, "asymmetry": 0.0}, "P": {"Vzz_1e21_V_per_m2": -3.19, "asymmetry": 0.0}}}, "ground_state": {"method": "r²SCAN", "program": "dft", "energy_above_hull_meV_per_atom": 284, "magnetic_order": "none"}, "notes_on_the_results": {"notes": ["At Ag and P, a coarser mesh of k-points may change the gradient by up to a quarter, or by 0.04 × 10²¹ V/m² where it is small.", "The remaining notes are on the crystal's structure and ground state.", "Another structure of this formula, one built by analogy with a form of MgCuP, in space group Pnma, lies 160 meV per atom below the crystal.", "The ground state's bands, in r²SCAN, touch or overlap only slightly, and that functional can close a real gap."]}, "run_times": {"this_property": ["r²SCAN single point with electric field gradients, 2 runs (6 atoms): 11 s (2,025 k-points) and 21 s (4,332 k-points) on 4 vCPUs (Intel Xeon)."]}}